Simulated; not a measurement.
{"film": "amorphous SiO₂ of ordinary density, built by bond switching", "guest": "Al", "method": "Plane-wave PAW DFT in our DFT code, at Γ, in fixed periodic cells with one added atom of the guest. Many starts were proposed by a learned potential, and r²SCAN found every structure here, with a cutoff of 330 eV, coarse grids and a held total spin. Energies are single points at those structures, with a free spin and the program's search for lower electronic states, in r²SCAN, r²SCAN+rVV10 and PBEsol at 570 eV, and in HSE06 and DD-PBE0 at 510 eV. (The cutoffs are smooth, and the program's warnings quote their upper ends, 10% higher.) Another method may prefer another site, spin or path than r²SCAN's. DD-PBE0 is PBE0 with 1/ε∞ of exact exchange, here 0.47. A full shell with a wide gap was tested for a magnetic state only in r²SCAN. There is no spin–orbit coupling, and no thermal or zero-point term. A cell's highest filled and lowest empty Kohn–Sham levels are given where they lie at the guest, shifted for its images, which can put them outside the gap.", "cells": "The film is modelled by 5 periodic cells, with no surface, which were chosen from 12 for a low energy and a wide gap. Each was built from chosen groups, with no dangling bond, by Wooten, Winer and Weaire's bond switching on our own rough springs, at a chosen 2.2 g/cm³, so its chemistry is assumed, and a deposited film has more defects. The learned potential PET-MAD-S 1.6 then relaxed each, with or without a brief anneal, and kept whichever of 50 or more local disturbances lowered it, and r²SCAN+rVV10 relaxed it to zero stress. This record uses 2 of them.", "check_against_measurements": "We found no measured energy of solution or charge level to check these against. Ten ions' bonds in silica, two silicate glasses and As₂Se₃ were a mean of 3.7% from those in X-ray absorption, and mostly too long, which missed our mark of 3%. The measured ions have compensating charges nearby, which these lack, and six are in a glass of another composition.", "known_errors": "Cells scatter by a median 0.14 eV, and in 10 trials another seed's first search moved the stablest energy by a mean of 0.15 eV (each about 6% of a typical one), and at worst by 0.65 eV. In cells four times as large, 9 energies at charge +1 moved by a mean of 0.02 eV (about 1%), 16 at +2 by 0.10 eV (2%), and 10 at higher charges by 0.25 eV (5%), and at worst by 0.53 eV. About a tenth of charged sites have a potential that is centred away from the guest, and can be further off. VASP's r²SCAN, at the same structures, differed from 21 energies of solution by a mean of 0.04 eV (1.5%). A search twice as hard found a site over 0.1 eV lower for 16 of 81 charges, and ended that much higher for 3. Real films have rarer and deeper sites, and other defects, than a few small cells do, and their density may differ.", "film_alone": {"atoms_in_a_cell": {"Si": 36, "O": 72}, "density_g_per_cm3": 2.27, "r²SCAN_permittivity_at_Γ_as_a_median_of_three_cells": {"static": 3.81, "optical": 2.13}, "gap_at_Γ_eV": {"r²SCAN": 6.45, "r²SCAN+rVV10": 6.32, "PBEsol": 5.72, "HSE06": 7.55, "DD-PBE0": 10.63}}, "definitions": "An energy of solution is that of moving one atom from its own crystal (fcc Al, relaxed in each semilocal method on a dense mesh), or from the vacuum, to the lowest site found in a cell. Any electrons go to or from the middle of that method's gap. A real contact sets another Fermi level, and each eV higher adds the charge × 1 eV, so a negative energy needn't mean that the metal dissolves. A charge is the whole cell's, and needn't be the guest's oxidation state. Its images are corrected by Kumagai and Oba's scheme. Charges from 0 to +3 were tried. A learned potential relaxed over 100 starts in a cell, in its voids and its bonds, and at each charge r²SCAN relaxed the lowest few and some others. The guest replaces no atom, so a slow reaction with the film could end lower. A charge has values only if r²SCAN leaves no loose electron, hole or spin in the film in at least half of the cells, though the film's own bonds may take up or give a pair of electrons. A level under 0 or over the gap lies in a band. Two of the film's atoms count as bonded up to 0.33 Å over their covalent radii's sum, unless both are Si, Ge, B or P and they share two or more N, O or C neighbours. A bond is listed as broken or made only if their distance also changes by over 0.5 Å, and a metal's contacts with metals, Si or Ge aren't listed.", "stablest_charge_at_mid-gap": {"r²SCAN": "+1", "r²SCAN+rVV10": "+1", "PBEsol": "+1", "HSE06": "+1", "DD-PBE0": "+1"}, "its_mean_energy_of_solution_eV": {"from_its_crystal": {"r²SCAN": 1.09, "r²SCAN+rVV10": 0.95, "PBEsol": 1.11}, "from_the_free_atom": {"r²SCAN": -2.49, "r²SCAN+rVV10": -2.79, "PBEsol": -2.7, "HSE06": -2.52, "DD-PBE0": -2.85}}, "references'_moments_μB": {"the_free_atom": 1.0}, "mean_charge_levels_over_the_valence_edge_eV": {"r²SCAN": {"+3/+1": 1.69, "+1/0": 3.88}, "r²SCAN+rVV10": {"+3/+2": 1.65, "+2/+1": 1.69, "+1/0": 3.87}, "PBEsol": {"+3/+1": 1.4, "+1/0": 3.75}, "HSE06": {"+3/+1": 2.55, "+1/0": 4.79}, "DD-PBE0": {"+3/+1": 4.49, "+1/0": 6.68}}, "methods_agree_on": {"the_stablest_charge": true, "the_sign_from_its_crystal": true, "the_sign_from_the_free_atom": true}, "by_charge": {"0": {"mean_from_its_crystal_eV": {"r²SCAN": 1.75, "r²SCAN+rVV10": 1.66, "PBEsol": 2.0}, "mean_from_the_free_atom_eV": {"r²SCAN": -1.84, "r²SCAN+rVV10": -2.08, "PBEsol": -1.81, "HSE06": -1.51, "DD-PBE0": -1.48}, "r²SCAN_lowest_sites": {"cell 1": {"from_its_crystal_eV": 2.12, "film's_bonds_changed": {"broken": {"Si–O": 2}}, "neighbours_Å": "O 1.69, O 1.70, O 1.81, O 1.81", "guest's_Bader_charge_e": 2.59, "cell's_moment_μB": 1.0, "guest's_Hirshfeld_moment_μB": 0.02, "highest_filled_level": {"over_the_film's_valence_edge_eV": 4.09, "share_on_the_guest": 0.0}, "lowest_empty_level": {"over_the_film's_valence_edge_eV": 6.16, "share_on_the_guest": 0.0}, "atoms_within_3.6_Å_of_the_guest_xyz": "O 1.30 0.95 0.50; O -1.24 0.67 -0.94; O 0.55 -1.59 -0.66; O -0.66 -0.92 1.42; Si -0.07 -2.67 0.79; O 1.53 -0.24 -2.60; Si -2.15 1.98 -0.84; Si 1.42 -1.76 -2.07; Si 2.15 1.54 1.72; Si -1.98 -0.77 2.40; O -2.16 2.55 0.68; O -3.24 -0.52 1.41"}, "cell 2": {"from_its_crystal_eV": 1.38, "film's_bonds_changed": {"broken": {"Si–O": 2}}, "neighbours_Å": "O 1.72, O 1.73, O 1.95, Si 2.43", "guest's_Bader_charge_e": 2.43, "cell's_moment_μB": 1.0, "guest's_Hirshfeld_moment_μB": 0.14, "highest_filled_level": {"over_the_film's_valence_edge_eV": 3.6, "share_on_the_guest": 0.17}, "lowest_empty_level": {"over_the_film's_valence_edge_eV": 5.59, "share_on_the_guest": 0.17}, "atoms_within_3.6_Å_of_the_guest_xyz": "O -0.32 -1.69 -0.05; O -1.26 0.90 0.75; O 1.34 0.54 1.31; Si 1.00 0.25 -2.20; O -0.41 -0.14 -2.97; Si 0.92 0.11 2.90; Si -1.56 1.45 2.22; Si -0.85 -2.81 -1.07; Si 2.39 1.82 1.00; O 0.64 -1.48 2.84; O 2.11 2.49 -0.42; O -0.33 1.02 3.24; O -1.90 -1.70 2.44; O 1.33 1.76 -2.80"}}}, "+1": {"mean_from_its_crystal_eV": {"r²SCAN": 1.09, "r²SCAN+rVV10": 0.95, "PBEsol": 1.11}, "mean_from_the_free_atom_eV": {"r²SCAN": -2.49, "r²SCAN+rVV10": -2.79, "PBEsol": -2.7, "HSE06": -2.52, "DD-PBE0": -2.85}, "r²SCAN_lowest_sites": {"cell 1": {"from_its_crystal_eV": 1.31, "charge_correction_in_that_eV": 0.43, "film's_bonds_changed": {"broken": {"Si–O": 2}}, "neighbours_Å": "O 1.67, O 1.70, O 1.87, O 1.90", "guest's_Bader_charge_e": 2.59, "cell's_moment_μB": 0, "highest_filled_level": {"over_the_film's_valence_edge_eV": -0.08, "share_on_the_guest": 0.01}, "lowest_empty_level": {"over_the_film's_valence_edge_eV": 4.14, "share_on_the_guest": 0.0}, "atoms_within_3.6_Å_of_the_guest_xyz": "O 0.88 -1.24 -0.70; O 0.82 0.85 1.23; O -1.73 -0.18 0.70; O -0.39 0.98 -1.58; Si 0.01 1.61 2.38; Si -2.47 1.36 0.88; Si 0.62 0.62 -2.93; O -1.35 2.18 1.66; O -1.03 -2.42 1.66; Si 2.26 -1.98 -0.98; Si -1.75 1.96 -1.96; Si -2.22 -1.38 1.99; O -2.63 1.93 -0.61; O 2.16 0.90 -2.58; O 0.29 -0.84 -3.44"}, "cell 2": {"from_its_crystal_eV": 0.87, "charge_correction_in_that_eV": 0.42, "film's_bonds_changed": {"broken": {"Si–O": 1}}, "neighbours_Å": "O 1.67, O 1.79, O 1.81, O 1.88", "guest's_Bader_charge_e": 2.59, "cell's_moment_μB": 0, "highest_filled_level": {"over_the_film's_valence_edge_eV": 0.98, "share_on_the_guest": 0.01}, "atoms_within_3.6_Å_of_the_guest_xyz": "O -1.50 0.24 -0.68; O 1.03 -1.15 -0.90; O 0.20 -1.19 1.35; O 0.98 1.58 0.29; Si 1.83 -1.85 0.67; O 2.60 -0.37 0.90; Si 2.47 1.21 1.11; Si -2.50 -0.48 -1.71; Si -0.69 -2.51 1.88; Si 1.37 -1.70 -2.42; Si 0.81 3.18 -0.37; O -0.74 3.42 -0.69; O -2.23 -2.07 -1.85"}}}, "+2": {"mean_from_its_crystal_eV": {"r²SCAN": 2.63, "r²SCAN+rVV10": 2.41, "PBEsol": 2.66}, "mean_from_the_free_atom_eV": {"r²SCAN": -0.95, "r²SCAN+rVV10": -1.32, "PBEsol": -1.15, "HSE06": -1.21, "DD-PBE0": -1.95}, "r²SCAN_lowest_sites": {"cell 1": {"from_its_crystal_eV": 2.56, "charge_correction_in_that_eV": 1.65, "film's_bonds_changed": "none", "neighbours_Å": "O 1.93, O 1.94, O 1.97, O 2.10", "guest's_Bader_charge_e": 1.88, "cell's_moment_μB": 1.0, "guest's_Hirshfeld_moment_μB": 0.63, "highest_filled_level": {"over_the_film's_valence_edge_eV": 0.92, "share_on_the_guest": 0.63}, "lowest_empty_level": {"over_the_film's_valence_edge_eV": 3.3, "share_on_the_guest": 0.49}, "atoms_within_3.6_Å_of_the_guest_xyz": "O 0.30 0.20 -1.89; O -1.88 -0.21 0.42; O 0.10 1.89 0.55; O -0.33 -1.84 -0.95; Si 0.09 -1.39 -2.46; O -1.05 -2.56 1.27; Si -0.05 -3.07 0.12; Si 1.49 2.28 1.48; Si -2.95 0.91 -0.27; Si -2.43 -1.75 0.99; O 1.50 -2.86 0.48; Si -1.13 3.11 0.67; O -2.71 0.84 -1.85; Si 0.57 1.45 -3.01; O -2.48 2.36 0.23; O 2.81 1.88 0.67; O 1.42 1.58 2.91"}, "cell 2": {"from_its_crystal_eV": 2.71, "charge_correction_in_that_eV": 1.61, "film's_bonds_changed": "none", "neighbours_Å": "O 1.86, O 1.91, O 1.96, O 2.30", "guest's_Bader_charge_e": 1.86, "cell's_moment_μB": 1.0, "guest's_Hirshfeld_moment_μB": 0.66, "highest_filled_level": {"over_the_film's_valence_edge_eV": 0.35, "share_on_the_guest": 0.65}, "lowest_empty_level": {"over_the_film's_valence_edge_eV": 2.75, "share_on_the_guest": 0.55}, "atoms_within_3.6_Å_of_the_guest_xyz": "O -1.64 0.56 -0.66; O 0.33 -1.87 -0.25; O 1.00 -0.13 -1.68; O -0.78 -1.29 1.74; Si 1.36 -1.76 -1.56; Si 0.09 -2.61 1.25; Si -2.35 1.93 0.12; Si -2.61 -0.26 -1.86; O -2.08 1.88 1.69; O -1.51 -0.96 -2.82; Si 1.95 0.82 -2.72"}}}, "+3": {"mean_from_its_crystal_eV": {"r²SCAN": 4.17, "r²SCAN+rVV10": 3.92, "PBEsol": 4.02}, "mean_from_the_free_atom_eV": {"r²SCAN": 0.58, "r²SCAN+rVV10": 0.18, "PBEsol": 0.21, "HSE06": -0.07, "DD-PBE0": -1.2}, "r²SCAN_lowest_sites": {"cell 1": {"from_its_crystal_eV": 4.12, "charge_correction_in_that_eV": 3.66, "film's_bonds_changed": "none", "neighbours_Å": "O 1.84, O 1.89, O 1.90, O 1.91, O 1.91", "guest's_Bader_charge_e": 2.61, "cell's_moment_μB": 0, "lowest_empty_level": {"over_the_film's_valence_edge_eV": 2.75, "share_on_the_guest": 0.28}, "atoms_within_3.6_Å_of_the_guest_xyz": "O 0.93 -0.04 -1.59; O -1.41 -0.44 1.19; O 0.54 1.53 0.98; O 0.29 -1.86 -0.33; O -1.51 0.77 -0.88; Si -2.41 0.76 0.54; Si 0.73 -1.70 -1.94; Si 1.25 1.22 -2.70; O -2.07 2.21 1.10; Si -0.61 2.89 1.31; Si -1.88 -2.05 1.66; Si -1.61 1.56 -2.42; Si 0.54 -3.24 0.67; Si 1.99 1.94 1.90; O -0.11 2.11 -2.61; O -0.44 -2.77 1.86; O -0.56 -1.97 -2.79"}, "cell 2": {"from_its_crystal_eV": 4.21, "charge_correction_in_that_eV": 3.74, "film's_bonds_changed": "none", "neighbours_Å": "O 1.80, O 1.82, O 1.87, O 1.90, O 1.93", "guest's_Bader_charge_e": 2.6, "cell's_moment_μB": 0, "atoms_within_3.6_Å_of_the_guest_xyz": "O 1.30 -0.80 -0.95; O -0.04 -0.96 1.55; O -1.00 1.54 -0.37; O -1.66 -0.71 -0.61; O 1.51 1.09 0.47; Si -2.45 0.69 -0.06; Si 2.61 -0.02 -0.18; O 0.17 1.38 2.63; O -2.51 0.52 1.52; Si 0.44 -0.16 3.00; Si 1.12 2.28 1.69; Si -0.62 -2.60 1.72; O -0.33 -1.97 -2.49; Si 1.23 -2.09 -2.10; Si -1.85 -1.68 -2.03; Si -0.70 3.24 -0.35; O -0.25 -3.33 0.33; O 3.19 -0.94 0.95; O 0.22 3.38 0.96"}}}}, "run_times": ["the guest's starting places, by geometry alone, 2 runs: 8 s each on 4 vCPUs (AMD EPYC).", "relaxations with a learned potential, and not DFT, 16 runs (109 atoms): 5 to 35 s each on one shared H100.", "relaxations at each charge, in r²SCAN at the searches' cutoff, in our DFT code, 2 runs (109 atoms): 949 to 956 s each on 8 vCPUs (AMD EPYC).", "single points in r²SCAN, then r²SCAN+rVV10, then PBEsol, with the search for lower states, in our DFT code, 10 runs (108 to 109 atoms): 51 to 230 s each on 8 vCPUs (AMD EPYC).", "single points in HSE06, then DD-PBE0, with the search for lower states, in our DFT code, 10 runs (108 to 109 atoms): 14 to 31 s each on one H200.", "relaxations at each charge, in r²SCAN at the searches' cutoff, in our DFT code, 2 runs (109 atoms): 134 to 310 s each on 4 vCPUs (AMD EPYC).", "relaxations of the film with the guest taken out, in r²SCAN at the searches' cutoff, in our DFT code, 2 runs (108 atoms): 256 to 269 s each on 4 vCPUs (Intel Xeon).", "the free atom in r²SCAN, in our DFT code (1 atoms): 227 s on 8 vCPUs (AMD EPYC).", "the free atom in r²SCAN+rVV10, in our DFT code (1 atoms): 298 s on 8 vCPUs (AMD EPYC).", "the free atom in PBEsol, in our DFT code (1 atoms): 52 s on 8 vCPUs (AMD EPYC).", "the free atom in HSE06, in our DFT code (1 atoms): 107 s on 8 vCPUs (AMD EPYC).", "the free atom in DD-PBE0, in our DFT code (1 atoms): 119 s on 8 vCPUs (AMD EPYC).", "the guest's own crystal, relaxed in r²SCAN, in our DFT code (1 atoms): 9 s on 8 vCPUs (AMD EPYC).", "the guest's own crystal, relaxed in r²SCAN+rVV10, in our DFT code (1 atoms): 8 s on 8 vCPUs (AMD EPYC).", "the guest's own crystal, relaxed in PBEsol, in our DFT code (1 atoms): 6 s on 8 vCPUs (AMD EPYC)."]}